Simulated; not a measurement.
{"formula": "MgB2", "space_group": "P6/mmm", "property": "the elastic constants, and the bulk, shear and Young's moduli", "method": {"name": "small strains, starting from the crystal as relaxed in r²SCAN+rVV10", "program": "our DFT code", "run_in": "r²SCAN+rVV10", "as_run": ["Our DFT code strained the relaxed crystal, in r²SCAN+rVV10."], "in_general": "The cell is strained slightly along each independent direction, its atoms are relaxed, and the elastic constants are read from the stresses, in the ground state's own method and magnetic order. The moduli are Hill's means for a dense polycrystal at 0 K. They say how a perfect crystal gives at first, and nothing of when it yields or breaks. Our DFT code, VASP or ABINIT gives the forces and stresses, and our own scripts fit the constants to them. Outside our DFT code they also relax the atoms, and they correct VASP's stress for its cutoff."}, "notes": ["Our DFT code strained the relaxed crystal, in r²SCAN+rVV10."], "values": {"bulk_modulus_in_GPa": 154, "shear_modulus_in_GPa": 129, "Young's_modulus_in_GPa": 302}, "structure": {"cell": {"a": 3.066, "c": 3.506}, "sites": [["Mg", "1a", 0, 0, 0], ["B", "2d", "1/3", "2/3", 0.5]], "relaxed_in": "r²SCAN+rVV10", "starting_structure": "a measured one from the Crystallography Open Database"}, "notes_on_the_results": {"notes": ["Elastic constants in GPa (atoms relaxed under strains of about 2%, x along a and y in the plane of a and b): C₁₁ = 450, C₁₂ = 52.9, C₁₃ = 34.4, C₃₃ = 282, C₄₄ = 76.9.", "A polycrystal, by Hill's mean: bulk modulus 154 GPa, shear modulus 129 GPa, Young's modulus 302 GPa, Poisson's ratio 0.17."]}, "run_times": {"this_calculation": ["Our DFT code, r²SCAN+rVV10 relaxation in a fixed cell for the elastic constants, 4 runs (3 atoms, 12,096 k-points): from 3 s (1 step) to 46 s (3 steps) on 16 vCPUs, summing to 95 s."]}}